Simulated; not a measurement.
{"step": "MoOBr* → MoBr* + O*", "face": "Mo₅Si₃(110)", "about": "Part of a network of reactions for the thermal atomic layer deposition of Mo5Si3 on itself. The slab was cut from the crystal at rev-vdW-DF2's lattice (a = 9.661, c = 4.905 Å), and is 6.8 Å thick, with its lowest 39% of atoms held and Si outermost. In rev-vdW-DF2 it had the lowest surface energy of 18 endings of 3 low-index faces that aren't polar, each in its smallest cell, at chemical potentials midway between those of the film's equilibria with its two neighbouring solids. In rev-vdW-DF2's tests of this slab with Cl, CO and an adatom, a finer k-mesh than the energies' moved an energy of adsorption by up to 0.01 eV (0.7%), a wider cell (where the site was the same) by 0.010 eV (0.5%), and more held layers by 0.11 eV (5.8%), where the percentages are of those energies' mean size.", "method": "Plane-wave PAW DFT in our DFT code. rev-vdW-DF2 made the structures and vibrations, from starts that learned potentials proposed, and r²SCAN+rVV10, optB88-vdW and RPBE are single points on those structures. optB88-vdW is close kin to rev-vdW-DF2, so their agreement shows little, and RPBE has no dispersion, so it binds large fragments too weakly. A star marks what is adsorbed. Each fragment is alone in its cell on a clean face, where a film that grows is crowded and rough. Energies are electronic, with no zero-point energy unless they say so. The slab is Mo30Si24, with its lowest 21 atoms held, in a cell of 1.01 nm² by 22.5 Å, with a dipole correction. Its k-mesh is 2×2 shifted for structures and 3×3 for energies, which are extrapolated from a Gaussian smearing of 0.2 eV. Each energy had a search for lower electronic states. rev-vdW-DF2's also tested for a magnet, and the other methods have spin only where it found one. Wavenumbers are with the slab held still, so by the reduced mass the stretch of a bond to one of its atoms is too low, by up to about half where that atom is much the lighter. Reactants and products are each at their lowest found, and apart, from runs that aren't among those timed here. Atoms count as bonded within 1.22 times the sum of their covalent radii plus 0.1 Å, and hollows of different stacking aren't told apart.", "search": "The learned potential PET-MAD began 18 scans and 40 guesses with the bonds half made, and refined the lowest, which it also tried at 24 other places. Another learned potential climbed from 32 copies of the lowest tops. DFT tried 3 of the lowest paths, and a lower one may exist. Moves between sites and conformers are taken to be faster than the step. One calculator jumped between all these structures, which is the likely cause of any warning on its trajectory's energy.", "known_errors": ["Against 15 barriers of small molecules on Ru, Rh, Ir and NiAl, derived from measurements (three are those of functionals that match molecular beams, one of them RPBE), the mean absolute error was 0.41 eV (46% of the mean size) in rev-vdW-DF2, 0.50 (55%) in r²SCAN+rVV10, 0.35 (39%) in optB88-vdW and 0.16 (18%) in RPBE. On average rev-vdW-DF2 put the 7 from the gas 0.56 eV (77%) too low, the 5 splittings on the surface 0.29 eV (31%) too low and the 3 recombinations 0.28 eV (22%) too high. In rev-vdW-DF2, 29 differences between them of over 0.2 eV (0.87 on average) were 58% off, and 86% had the right sign. So rev-vdW-DF2 missed our pass mark (0.2 eV and 25%, with differences under 50% off and 85% right in sign). RPBE met it. Trends between faces are barely tested. No measured case had a halogen, a precursor or a large ligand, or was on Mo or a silicide.", "In all 26 whole reactions that were checked against tabulated enthalpies (of metal halides, carbonyls and RuO₄), all four methods put the way from the gaseous precursor to the film too far uphill, by a mean 1.6 to 1.9 eV a molecule (47% to 57% of the mean size). Their spread doesn't show this error, and how it's shared among the steps is unknown.", "A random 162 steps were searched again on PET-MAD alone, about three times as hard and from another seed. In rev-vdW-DF2 its top was over 0.1 eV lower (about 14% of a typical barrier) in 24, and that much higher in 11. Only 10 of the lower ones were converged saddles that lead to the products, and those were at most 0.5 eV lower.", "As a test of the program alone, VASP made r²SCAN+rVV10 single points on the same structures for 1099 steps of smaller fragments without spin. Its barriers differed from our DFT code's by a mean 0.004 eV (0.6% of their mean size), and by at most 0.03."], "outcome": "The top is a saddle that was converged on DFT's forces, with a negative curvature along its mode. DFT relaxations from its two sides gave the structures before and after it. Those could stop at 0.05 eV/Å, so either may be a shelf and no true minimum.", "top_above_the_reactants_eV": {"rev-vdW-DF2": 0.38, "r²SCAN+rVV10": 0.39, "optB88-vdW": 0.34, "RPBE": 0.06, "range": "0.33 eV, 113% of their mean size (0.05 eV without RPBE)"}, "reaction_energy_eV": {"rev-vdW-DF2": -0.12, "r²SCAN+rVV10": -0.21, "optB88-vdW": -0.11, "RPBE": -0.12, "range": "0.10 eV, 71% of their mean size (0.10 eV without RPBE)", "signs": "agree"}, "rates": {"about": "By transition-state theory, at kT/h over the highest in free energy of the top and the two sides, with no tunnelling, diffusion or count of equivalent paths. Where two fragments meet, a constant is per site, and is to be multiplied by both coverages. The adsorbate's atoms vibrate harmonically on a rigid slab, with imaginary modes and those under 50 cm⁻¹ raised to that, which understates the entropy of what is loosely bound.", "°C": [200, 300, 400], "forward": {"rev-vdW-DF2_zero_point_change_to_the_top_eV": -0.01, "rev-vdW-DF2_prefactor_over_the_top_at_300_°C_per_s": "9.7e+12", "log10_rate_constant_per_s": {"rev-vdW-DF2": [8.9, 9.7, 10.2], "r²SCAN+rVV10": [8.9, 9.6, 10.1], "optB88-vdW": [9.4, 10.1, 10.5], "RPBE": [12.4, 12.5, 12.6], "range": [3.5, 2.9, 2.5], "range_without_RPBE": [0.5, 0.5, 0.4]}}, "backward": {"rev-vdW-DF2_zero_point_change_to_the_top_eV": -0.02, "rev-vdW-DF2_prefactor_over_the_top_at_300_°C_per_s": "1.6e+13", "log10_rate_constant_per_s": {"rev-vdW-DF2": [8.1, 9.0, 9.6], "r²SCAN+rVV10": [7.0, 8.1, 8.9], "optB88-vdW": [8.6, 9.4, 10.0], "RPBE": [11.4, 11.7, 12.0], "range": [4.4, 3.6, 3.1], "range_without_RPBE": [1.6, 1.3, 1.1]}}}, "in_rev-vdW-DF2": {"apart": {"MoOBr*": "Mo to 3 Mo and 3 Si; Br to 2 Mo; O to 2 Mo", "MoBr*": "Mo to 3 Mo and 3 Si; Br to 2 Mo", "O*": "O to 2 Mo and 1 Si"}, "along_the_path": {"before": {"eV_against_the_top_on_the_structures_mesh": -0.21, "parting_Mo1–O3_Å": 2.13, "bonded": "Mo to 3 Mo and 3 Si; O to 2 Mo"}, "top": {"eV_against_the_top_on_the_structures_mesh": 0.0, "parting_Mo1–O3_Å": 3.36, "bonded": "Mo to 3 Mo and 3 Si; O to 2 Mo"}, "after": {"eV_against_the_top_on_the_structures_mesh": -0.47, "parting_Mo1–O3_Å": 4.03, "bonded": "Mo to 3 Mo and 3 Si; O to 2 Mo and 1 Si"}}, "at_the_top": {"bonds_to_the_slab_Å": {"Mo1–Si(s)": [2.41, 2.43, 2.43], "Mo1–Mo(s)": [2.83, 3.01, 3.08], "O3–Mo(s)": [1.91, 1.99]}, "own_bonds_Å": {"Mo1–Br2": 2.4}, "bader_charge_e": -0.97, "bader_charges_e": {"Mo1": 0.46, "Br2": -0.44, "O3": -0.98}, "work_function_eV": {"clean": 4.92, "with_it": 5.28}, "d_band_centre_of_the_bonded_atoms_when_clean_eV": -0.34, "largest_move_of_a_slab_atom_Å": 0.25, "wavenumbers_cm-1": "17 25 55 128 136 209 311 389 563", "structure_Å": "Mo1 0.00 0.00 0.81; Br2 0.39 0.63 3.09; O3 -1.04 3.17 0.39; Mo(s) -0.59 -0.71 -2.05; Si(s) 1.18 1.08 -1.00; Mo(s) 1.98 -1.52 -1.00; Mo(s) -1.56 1.70 -0.83; Si(s) -2.23 -0.67 0.11; Si(s) -0.39 -2.28 0.08; Mo(s) 0.20 3.82 -0.91"}}, "doubts": ["Some of these results are doubtful; see the notes after them."], "notes_on_the_results": {"doubts": ["On a rigid slab the saddle has no imaginary mode, so its lowest one is left out of the rates."]}, "run_times": ["a search for a fragment's poses with the learned potential PET-MAD (57 atoms): 276 s on 16 vCPUs (AMD EPYC).", "a search for a step's saddles with the learned potential PET-MAD (57 atoms): 408 s on 16 vCPUs (AMD EPYC).", "rev-vdW-DF2 search for a saddle and its ends in our DFT code, with the learned potential PET-MAD choosing the steps (57 atoms): 1,791 s on 16 vCPUs (Intel Xeon).", "rev-vdW-DF2 relaxation of a slab in our DFT code (54 atoms): 20 s on 16 vCPUs (AMD EPYC).", "rev-vdW-DF2 single point on a slab in our DFT code, with a search for lower electronic states, 3 runs (54 to 57 atoms): 14 to 137 s each on 16 vCPUs (AMD EPYC, Intel Xeon).", "r²SCAN+rVV10 single point on a slab in our DFT code, with a search for lower electronic states, 2 runs (54 to 57 atoms): 105 to 193 s each on 16 vCPUs (Intel Xeon).", "optB88-vdW single point on a slab in our DFT code, with a search for lower electronic states, 2 runs (54 to 57 atoms): 19 to 27 s each on 16 vCPUs (AMD EPYC).", "RPBE single point on a slab in our DFT code, with a search for lower electronic states, 2 runs (54 to 57 atoms): 16 to 23 s each on 16 vCPUs (AMD EPYC, Intel Xeon).", "searches for saddles and their ends with a learned potential, and not DFT (57 atoms): 20 s on one shared H100.", "rev-vdW-DF2 force constants of an adsorbate by finite differences in our DFT code (57 atoms): 126 s on 16 vCPUs (AMD EPYC)."]}